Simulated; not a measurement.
{"series": "One layer on BiTeI (Te–Bi–I from the bottom), parallel, on a common lattice", "what_changes": "the upper layer", "about": "These values are gathered from the members' own records, and the series may have further members that aren't given here. A pair of members is compared in the methods that have both. The methods disagree on it if two put it in opposite orders, each by more than any stated margin, and it's otherwise too close to tell if one is within that margin. Signs are counted likewise. A percentage is null where the mean size is within the margin. Agreement between methods doesn't show that they're right.", "quantities": [{"quantity": "the barrier to sliding out of the lower hollow, in meV per cell"}, {"quantity": "the binding energy, in meV/Å²"}, {"quantity": "the spacing in the lower hollow, in Å", "methods_and_checks": ["Plane-wave PAW DFT in VASP, for free-standing layers with static nuclei, each in its method's own structure. Any values in HSE06 or the RPA are instead single points on the r²SCAN+rVV10 structures. Each layer's type of structure is assumed, and it may never have been made in that form. r²SCAN+rVV10's steps are 10% off measured ones in bilayers and 20% in thicker stacks, for BN and dichalcogenides. It puts MoS₂'s above those of WS₂, MoSe₂ and WSe₂, where the one study of all four puts it lowest. Barriers, binding energies and gaps weren't checked against measurements, and the one wall's width that was is 51% too large. "], "members": [{"member": "BiTeI (I–Bi–Te from the bottom)", "note": "Its HSE06 values are at 380 eV and 9×9 k-points, which is finer than in most cases.", "r²SCAN+rVV10": 3.354, "LDA": 3.096}, {"member": "BiTeI (Te–Bi–I from the bottom)", "note": "Its HSE06 values are at 380 eV and 9×9 k-points, which is finer than in most cases.", "r²SCAN+rVV10": 3.29, "LDA": 2.969}], "agreement": {"margin": 0.005, "all methods": {"on_each_member's_sign": {"agree": 2, "disagree": 0}, "on_each_pair's_order": {"agree": 1, "disagree": 0}}, "LDA against r²SCAN+rVV10": {"on_each_member's_sign": {"agree": 2, "disagree": 0}, "on_each_pair's_order": {"agree": 1, "disagree": 0}, "mean_difference": -0.29, "mean_absolute_difference_as_percent_of_the_mean_size": 8.7, "mean_absolute_difference_in_changes_between_members_as_percent_of_their_mean_size": 98.4}}}, {"quantity": "the gap in the hollow that is lower in r²SCAN+rVV10, in eV", "methods_and_checks": ["Plane-wave PAW DFT in VASP, for free-standing layers with static nuclei, each in its method's own structure. Any values in HSE06 or the RPA are instead single points on the r²SCAN+rVV10 structures. Each layer's type of structure is assumed, and it may never have been made in that form. r²SCAN+rVV10's steps are 10% off measured ones in bilayers and 20% in thicker stacks, for BN and dichalcogenides. It puts MoS₂'s above those of WS₂, MoSe₂ and WSe₂, where the one study of all four puts it lowest. Barriers, binding energies and gaps weren't checked against measurements, and the one wall's width that was is 51% too large. "], "members": [{"member": "BiTeI (I–Bi–Te from the bottom)", "note": "Its HSE06 values are at 380 eV and 9×9 k-points, which is finer than in most cases.", "r²SCAN+rVV10": 1.736, "LDA": 1.339, "HSE06": 1.984}, {"member": "BiTeI (Te–Bi–I from the bottom)", "note": "Its HSE06 values are at 380 eV and 9×9 k-points, which is finer than in most cases.", "r²SCAN+rVV10": 1.441, "LDA": 1.165, "HSE06": 1.643}], "agreement": {"margin": 0.02, "all methods": {"on_each_member's_sign": {"agree": 2, "disagree": 0}, "on_each_pair's_order": {"agree": 1, "disagree": 0}}, "LDA against r²SCAN+rVV10": {"on_each_member's_sign": {"agree": 2, "disagree": 0}, "on_each_pair's_order": {"agree": 1, "disagree": 0}, "mean_difference": -0.337, "mean_absolute_difference_as_percent_of_the_mean_size": 21.2, "mean_absolute_difference_in_changes_between_members_as_percent_of_their_mean_size": 41.0}, "HSE06 against r²SCAN+rVV10": {"on_each_member's_sign": {"agree": 2, "disagree": 0}, "on_each_pair's_order": {"agree": 1, "disagree": 0}, "mean_difference": 0.225, "mean_absolute_difference_as_percent_of_the_mean_size": 14.2, "mean_absolute_difference_in_changes_between_members_as_percent_of_their_mean_size": 15.6}}}]}